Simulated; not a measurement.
{"formula": "FeRh5In4", "space_group": "P4/mmm", "property": "magnetic ground state among collinear orders", "method": {"name": "r²SCAN", "program": "dft", "known_error": "On metals of V to Ni other than oxides and halides in our tests, it told rightly whether a magnet has a net moment or is an antiferromagnet in 82 of 96, made strong magnets' net moments 14% too large on average, and gave moments to 13 of 22 that have no magnetic order. Its competing phases and elements may have used any of our builds. Put on one zero, their energies agreed within 0.13 meV per atom in nine of ten, but about one magnetic run in fifty ended in another state."}, "notes": ["The moments are spins alone, and a site's is that within a sphere whose radius is about 0.4 of its atom's shortest bond.", "A label such as Rh2 counts that element's sites, in the structure's order.", "r²SCAN puts the magnetic metals Cr, Fe and Co too low in energy beside many of their compounds, so one that has been made can seem unstable, most of all where that element is among its competing phases.", "Plain r²SCAN's moments in the antiferromagnetic metals that we tested were about right where the measured ones are large, but 1 to 2 μB too high where those are about 2 μB or less. Plain r²SCAN also gives moments, small or large, to many metals that have no magnetic order."], "caution": "Some of these results are doubtful; see the notes after them.", "values": {"magnetic_order": "antiferromagnetic", "kind_of_order_is_decided_in_this_method": true, "net_moment_μB_per_formula_unit": 0.0, "site_moments_μB": {"Fe": [3.48, -3.48], "Rh2": [0.61, -0.61]}, "list_of_orders": [{"order": "parallel spins", "energy_meV_per_magnetic_atom": 0}, {"order": "the ground state's order (spins opposed in none of the Fe–Fe pairs at 3.11 Å, none at 4.40 Å and all at 16.33 Å)", "energy_meV_per_magnetic_atom": 6.2}, {"order": "spins opposed in 1/4 of the Fe–Fe pairs at 3.11 Å, half at 4.40 Å and none at 16.33 Å", "energy_meV_per_magnetic_atom": 109}, {"order": "spins opposed in half of the Fe–Fe pairs at 3.11 Å, all at 4.40 Å and all at 16.33 Å", "energy_meV_per_magnetic_atom": 146}, {"order": "spins opposed in all of the Fe–Fe pairs at 3.11 Å, none at 4.40 Å and all at 16.33 Å", "energy_meV_per_magnetic_atom": 174}]}, "structure": {"cell": {"a": 3.105, "c": 16.433}, "sites": [["Fe", "1a", 0, 0, 0], ["Rh", "1d", 0.5, 0.5, 0.5], ["Rh", "2h", 0.5, 0.5, 0.0864], ["Rh", "2h", 0.5, 0.5, 0.2929], ["In", "2g", 0, 0, 0.1909], ["In", "2g", 0, 0, 0.3968]], "relaxed_in": "r²SCAN", "starting_structure": "a calculated one from the Alexandria database"}, "ground_state": {"method": "r²SCAN", "program": "dft", "energy_above_hull_meV_per_atom": 5}, "notes_on_the_results": {"notes": ["By their coarse meshes of k-points, the list's energies can be several meV off.", "Spins are parallel out to 15.83 Å, and opposed in all of the Fe–Fe pairs at 16.43 Å and in half at 16.72 Å. The spins form alternating (001) layers, 16.4 Å apart.", "This is the lowest state found from ten collinear starts. The list's distances and energies, per Fe, are from rougher runs with fewer k-points, on the structure relaxed from parallel spins. With the two compared states relaxed and with the full k-points, this state lies 9.9 meV per Fe below parallel spins. The list leaves out further states, from +150 up."]}}